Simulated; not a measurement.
{"formula": "Ca4RuIn", "space_group": "C2/c", "property": "electric field gradients and quadrupole couplings", "method": {"name": "r²SCAN", "program": "dft", "known_error": "In our tests on 74 crystals, 83 quadrupole couplings of various elements lay typically 10% from the measured ones, and within 25% four times in five, though small ones can be far off."}, "notes": ["The gradients are for atoms at rest. Vzz is the tensor's principal value of largest size. A coupling is the size of eQVzz/h, for the isotope's tabulated quadrupole moment Q (Stone, IAEA, INDC(NDS)-0833, 2021). A site's number counts its element's sites in the structure's order.", "Spin–orbit coupling is left out, which can move the gradients at and beside In. In our tests it moved some heavy elements' by next to nothing, and Bi's in Bi₂Se₃ by over half."], "caution": "Some of these results are doubtful; see the notes after them.", "values": {"sites": {"Ca1": {"Vzz_1e21_V_per_m2": 3.4, "asymmetry": 0.72, "isotope": "43Ca", "quadrupole_coupling_size_MHz": 3.35, "highest_NQR_line_MHz": 0.679}, "Ca2": {"Vzz_1e21_V_per_m2": -2.33, "asymmetry": 0.65, "isotope": "43Ca", "quadrupole_coupling_size_MHz": 2.3, "highest_NQR_line_MHz": 0.471}, "Ru": {"Vzz_1e21_V_per_m2": 2.7, "asymmetry": 0.82, "isotope": "101Ru", "quadrupole_coupling_size_MHz": 30.0, "highest_NQR_line_MHz": 8.18}, "In": {"Vzz_1e21_V_per_m2": -7.64, "asymmetry": 0.2, "Vzz_axis": "at 60° to its shortest bond (to Ca)", "isotope": "115In", "quadrupole_coupling_size_MHz": 143, "highest_NQR_line_MHz": 23.7}}}, "structure": {"cell": {"a": 9.239, "b": 14.248, "c": 5.537, "beta": 107.73}, "sites": [["Ca", "8f", 0.118, 0.1705, 0.0645], ["Ca", "8f", 0.2024, 0.4286, 0.3523], ["Ru", "4e", 0, 0.001, 0.25], ["In", "4e", 0, 0.6355, 0.25]], "relaxed_in": "r²SCAN", "starting_structure": "a calculated one from the Alexandria database"}, "ground_state": {"method": "r²SCAN", "program": "dft", "energy_above_hull_meV_per_atom": 78, "magnetic_order": "none"}, "notes_on_the_results": {"notes": ["By Löwdin's projections, In's p orbital along the axis of Vzz holds 1.08 electrons, and the two across it 0.99 each on average. These counts move charge from anions to cations, so they compare only between sites with like neighbours, and to about 0.03 electron. In our tests an imbalance of under 0.2 electron followed the gradient poorly.", "At Ca1, Ca2 and Ru, a coarser mesh of k-points may change the gradient by up to a quarter, or by 0.04 × 10²¹ V/m² where it is small.", "Where the asymmetry is near 1, Vzz's sign and axis say little."]}, "run_times": {"this_property": ["r²SCAN single point with electric field gradients, 2 runs (12 atoms): 16 s (288 k-points) and 23 s (588 k-points) on 16 vCPUs (AMD EPYC).", "r²SCAN single point (12 atoms, 288 k-points): 21 s on 16 vCPUs (AMD EPYC).", "Together these used 16 vCPU-minutes."]}}